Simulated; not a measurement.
{"series": "A surface atom takes its neighbour's end group and leaves with two (the surface: Si(100)-(2×1), with one X on each dimer atom; the site: 1; the atom's end groups: X; the atom's bonds to the solid: 3; the group that moves: X)", "what_changes": "the halogen X", "about": "These values are gathered from the members' own records, and the series may have further members that aren't given here. A pair of members is compared in the methods that have both. The methods disagree on it if two put it in opposite orders, each by more than any stated margin, and it's otherwise too close to tell if one is within that margin. Signs are counted likewise. A percentage is null where the mean size is within the margin. Agreement between methods doesn't show that they're right.", "quantities": [{"quantity": "the barrier from the lowest earlier minimum on the surface to the saddle, in eV", "methods_and_checks": ["Plane-wave PAW DFT on slabs in the DFT code, with no zero-point terms. A learned potential proposed the structures, r²SCAN+rVV10 converged them, and any other method is a single point on those. Against seven measured activation energies of eliminations from silanes, halodisilanes and germanes in the gas, r²SCAN+rVV10 with zero-point terms was off by 0.18 eV on average (8%), and missed our mark on the changes between like reactions (0.28 eV off, or about 100% of their mean size). On those molecules ωB97M-V (7%) and CCSD(T) (5%) met our marks. Taking SiF₂, SiCl₂, GeCl₂ or GeBr₂ out of a whole dimer on a perfect (100) terrace needed about twice the energy that their measured desorption temperatures imply (2.1 eV or 93% more, for an assumed prefactor of 10¹⁴ per second), which missed our mark, so a real face probably loses them by another route. RPBE has no dispersion term, so can put a state that dispersion binds, as it does a large adsorbed molecule, far too high. The methods' agreement is therefore also counted without it."], "members": [{"member": "F", "note": "Only a part of the step has a saddle."}, {"member": "Cl", "note": "Its own record lists a doubt.", "r²SCAN+rVV10": 5.08, "HSE06-D3(BJ)": 5.08, "rev-vdW-DF2": 4.43, "RPBE": 4.4}, {"member": "Br", "note": "No saddle was found, and the barrier is unknown."}, {"member": "I", "note": "Its own record lists a doubt. Its saddle is very loose, or another motion's. Its layer is crowded, and the value includes that strain or its relief. In its product one of the surface's halogens bridges two atoms.", "r²SCAN+rVV10": 4.38, "HSE06-D3(BJ)": 4.56, "rev-vdW-DF2": 3.65, "RPBE": 3.07}], "agreement": {"margin": 0.03, "all methods but RPBE": {"on_each_member's_sign": {"agree": 2, "disagree": 0}, "on_each_pair's_order": {"agree": 1, "disagree": 0}}, "all methods": {"on_each_member's_sign": {"agree": 2, "disagree": 0}, "on_each_pair's_order": {"agree": 1, "disagree": 0}}, "HSE06-D3(BJ) against r²SCAN+rVV10": {"on_each_member's_sign": {"agree": 2, "disagree": 0}, "on_each_pair's_order": {"agree": 1, "disagree": 0}, "mean_difference": 0.09, "mean_absolute_difference_as_percent_of_the_mean_size": 1.9, "mean_absolute_difference_in_changes_between_members_as_percent_of_their_mean_size": 25.7}, "rev-vdW-DF2 against r²SCAN+rVV10": {"on_each_member's_sign": {"agree": 2, "disagree": 0}, "on_each_pair's_order": {"agree": 1, "disagree": 0}, "mean_difference": -0.69, "mean_absolute_difference_as_percent_of_the_mean_size": 14.6, "mean_absolute_difference_in_changes_between_members_as_percent_of_their_mean_size": 11.4}, "RPBE against r²SCAN+rVV10": {"on_each_member's_sign": {"agree": 2, "disagree": 0}, "on_each_pair's_order": {"agree": 1, "disagree": 0}, "mean_difference": -0.995, "mean_absolute_difference_as_percent_of_the_mean_size": 21.0, "mean_absolute_difference_in_changes_between_members_as_percent_of_their_mean_size": 90.0}}}, {"quantity": "the largest rise on the whole way from the reactants to the products, any desorption included, in eV", "methods_and_checks": ["Plane-wave PAW DFT on slabs in the DFT code, with no zero-point terms. A learned potential proposed the structures, r²SCAN+rVV10 converged them, and any other method is a single point on those. Against seven measured activation energies of eliminations from silanes, halodisilanes and germanes in the gas, r²SCAN+rVV10 with zero-point terms was off by 0.18 eV on average (8%), and missed our mark on the changes between like reactions (0.28 eV off, or about 100% of their mean size). On those molecules ωB97M-V (7%) and CCSD(T) (5%) met our marks. Taking SiF₂, SiCl₂, GeCl₂ or GeBr₂ out of a whole dimer on a perfect (100) terrace needed about twice the energy that their measured desorption temperatures imply (2.1 eV or 93% more, for an assumed prefactor of 10¹⁴ per second), which missed our mark, so a real face probably loses them by another route. RPBE has no dispersion term, so can put a state that dispersion binds, as it does a large adsorbed molecule, far too high. The methods' agreement is therefore also counted without it."], "members": [{"member": "F", "note": "Its own record lists a doubt.", "r²SCAN+rVV10": 4.92, "HSE06-D3(BJ)": 4.92, "rev-vdW-DF2": 4.13, "RPBE": 3.72}, {"member": "Cl", "note": "Its own record lists a doubt.", "r²SCAN+rVV10": 5.61, "HSE06-D3(BJ)": 5.78, "rev-vdW-DF2": 4.85, "RPBE": 4.41}, {"member": "Br", "note": "No saddle was found, and the barrier is unknown."}, {"member": "I", "note": "Its own record lists a doubt. Its layer is crowded, and the value includes that strain or its relief. In its product one of the surface's halogens bridges two atoms.", "r²SCAN+rVV10": 5.13, "HSE06-D3(BJ)": 5.67, "rev-vdW-DF2": 4.38, "RPBE": 3.07}], "agreement": {"margin": 0.03, "all methods but RPBE": {"on_each_member's_sign": {"agree": 3, "disagree": 0}, "on_each_pair's_order": {"agree": 3, "disagree": 0}}, "all methods": {"on_each_member's_sign": {"agree": 3, "disagree": 0}, "on_each_pair's_order": {"agree": 2, "disagree": 1}}, "HSE06-D3(BJ) against r²SCAN+rVV10": {"on_each_member's_sign": {"agree": 3, "disagree": 0}, "on_each_pair's_order": {"agree": 3, "disagree": 0}, "mean_difference": 0.237, "mean_absolute_difference_as_percent_of_the_mean_size": 4.5, "mean_absolute_difference_in_changes_between_members_as_percent_of_their_mean_size": 78.3}, "rev-vdW-DF2 against r²SCAN+rVV10": {"on_each_member's_sign": {"agree": 3, "disagree": 0}, "on_each_pair's_order": {"agree": 3, "disagree": 0}, "mean_difference": -0.767, "mean_absolute_difference_as_percent_of_the_mean_size": 14.7, "mean_absolute_difference_in_changes_between_members_as_percent_of_their_mean_size": 5.8}, "RPBE against r²SCAN+rVV10": {"on_each_member's_sign": {"agree": 3, "disagree": 0}, "on_each_pair's_order": {"agree": 2, "disagree": 1}, "mean_difference": -1.49, "mean_absolute_difference_as_percent_of_the_mean_size": 28.5, "mean_absolute_difference_in_changes_between_members_as_percent_of_their_mean_size": 124.6}}}, {"quantity": "the reaction energy, in eV", "methods_and_checks": ["Plane-wave PAW DFT on slabs in the DFT code, with no zero-point terms. A learned potential proposed the structures, r²SCAN+rVV10 converged them, and any other method is a single point on those. Against seven measured activation energies of eliminations from silanes, halodisilanes and germanes in the gas, r²SCAN+rVV10 with zero-point terms was off by 0.18 eV on average (8%), and missed our mark on the changes between like reactions (0.28 eV off, or about 100% of their mean size). On those molecules ωB97M-V (7%) and CCSD(T) (5%) met our marks. Taking SiF₂, SiCl₂, GeCl₂ or GeBr₂ out of a whole dimer on a perfect (100) terrace needed about twice the energy that their measured desorption temperatures imply (2.1 eV or 93% more, for an assumed prefactor of 10¹⁴ per second), which missed our mark, so a real face probably loses them by another route. RPBE has no dispersion term, so can put a state that dispersion binds, as it does a large adsorbed molecule, far too high. The methods' agreement is therefore also counted without it."], "members": [{"member": "F", "note": "Its own record lists a doubt.", "r²SCAN+rVV10": 4.92, "HSE06-D3(BJ)": 4.92, "rev-vdW-DF2": 4.13, "RPBE": 3.72}, {"member": "Cl", "note": "Its own record lists a doubt.", "r²SCAN+rVV10": 5.61, "HSE06-D3(BJ)": 5.78, "rev-vdW-DF2": 4.85, "RPBE": 4.01}, {"member": "Br", "note": "Its own record lists a doubt.", "r²SCAN+rVV10": 5.6, "HSE06-D3(BJ)": 5.9, "rev-vdW-DF2": 4.82, "RPBE": 3.73}, {"member": "I", "note": "Its own record lists a doubt. Its layer is crowded, and the value includes that strain or its relief. In its product one of the surface's halogens bridges two atoms.", "r²SCAN+rVV10": 5.13, "HSE06-D3(BJ)": 5.67, "rev-vdW-DF2": 4.38, "RPBE": 2.87}], "agreement": {"margin": 0.03, "all methods but RPBE": {"on_each_member's_sign": {"agree": 4, "disagree": 0}, "on_each_pair's_order": {"agree": 5, "disagree": 0, "too_close_to_tell": 1}}, "all methods": {"on_each_member's_sign": {"agree": 4, "disagree": 0}, "on_each_pair's_order": {"agree": 3, "disagree": 2, "too_close_to_tell": 1}}, "HSE06-D3(BJ) against r²SCAN+rVV10": {"on_each_member's_sign": {"agree": 4, "disagree": 0}, "on_each_pair's_order": {"agree": 5, "disagree": 0, "too_close_to_tell": 1}, "mean_difference": 0.253, "mean_absolute_difference_as_percent_of_the_mean_size": 4.8, "mean_absolute_difference_in_changes_between_members_as_percent_of_their_mean_size": 68.9}, "rev-vdW-DF2 against r²SCAN+rVV10": {"on_each_member's_sign": {"agree": 4, "disagree": 0}, "on_each_pair's_order": {"agree": 5, "disagree": 0, "too_close_to_tell": 1}, "mean_difference": -0.77, "mean_absolute_difference_as_percent_of_the_mean_size": 14.5, "mean_absolute_difference_in_changes_between_members_as_percent_of_their_mean_size": 5.5}, "RPBE against r²SCAN+rVV10": {"on_each_member's_sign": {"agree": 4, "disagree": 0}, "on_each_pair's_order": {"agree": 3, "disagree": 1, "too_close_to_tell": 2}, "mean_difference": -1.73, "mean_absolute_difference_as_percent_of_the_mean_size": 32.6, "mean_absolute_difference_in_changes_between_members_as_percent_of_their_mean_size": 135.8}}}]}